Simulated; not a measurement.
{"defect": "a dangling bond on Ge, backed by two Ge and one O", "place": "0.6 Å into the Ge from interface 1, Ge(001) under SiO₂", "stack": "SiO₂ on Ge(001)", "series": ["the dangling bonds of one stack, in a stack of SiO₂ on Ge(001)"], "model": "The clean cell has 201 atoms and is 11.4 × 11.4 Å in the plane. It repeats 17 Å of Ge and 12 Å of amorphous SiO₂, with no vacuum. In the plane the Ge has r²SCAN's lattice constant (a = 5.677 Å). The film is one small, fully bonded network of about 2.2 g/cm³, which stands in for the glass. The channel's atoms with one, two and three bonds to O number 2, 5 and 0 at interface 1, and 2, 6 and 0 at interface 2. The cell is one of 48 networks that were annealed by switching bonds under a model of springs, with four H atoms on chosen sorts of site. The learned potential PET-MAD relaxed the lowest, and r²SCAN chose among eight for a low energy, a clean gap, a small field in the channel and a usual density. The cell was aged until 47 anneals and pushes with PET-MAD proposed nothing that r²SCAN put 0.01 eV lower. r²SCAN then relaxed its atoms and its period. A real interface has many local structures, and this is only one.", "method": "Plane-wave PAW DFT in our DFT code, with waves that fade out about a cutoff of 510 eV and end at 561, the one k-point (¼, ¼, ¼) and 0.01 eV of Gaussian smearing. The meta-GGA r²SCAN and the screened hybrid HSE06 each relaxed all the atoms, at a fixed lattice. The learned potential PET-MAD, which knows no charge, relaxed 11 starts near this site and proposed 3 forms. Rough neutral single points, and then the relaxed states' orbitals, suggested which charges could be stable with the Fermi level between about -1.6 and 2.5 eV on HSE06's scale below. No charge past ±4 was tried, nor past ±2 in a cell that differs from the clean one only by an O atom or an added H. r²SCAN relaxed the likeliest forms, and some that were built by rule, with the charge +1, 0 or −1. HSE06 relaxed the lowest of them and further starts, with the charge +1, 0 or −1. Each charge's lowest state was then solved again, in every functional, with a free spin and a search for lower electronic states. A charge counts only if it stays at the defect. Its periodic images are removed by this study's own solution of Komsa and Pasquarello's model, with a Gaussian charge and a fitted dipole between layers of calculated permittivity, lined up at the far atoms. As a check, HSE06 relaxed each state again in a cell of twice the area, without that search. A layer's band edges are calculated apart, in the same functional on a k-mesh, and lined up by the potential at its inner atoms. They are the bulk material's, and lack a thin layer's confinement, though a monolayer's are those of the lone sheet. A crystal's have r²SCAN's shift from spin–orbit coupling, which nothing else has, and a glass's lie in the tails of its bands. No energy has vibrations or temperature.", "known_errors": "Against 10 measured levels of dangling bonds at Si and SiC under SiO₂, HSE06 was 0.58 eV off on average (28% of the gap). That failed our check, as it did no better between like cases than predicting no change. On Si its +1/0 levels were on average 0.31 eV too low (28%), and its 0/−1 levels 0.13 eV too high (12%). On SiC those of a C adatom over a second-layer C, which may not be the measured centre, were 2.01 eV too high (62%). Against 46 measured levels of main-group defects in bulk crystals, placed in the middle of such stacks' channels, HSE06 gave a value for 43, and was 0.13 eV off on average (7% of the gap). That missed our marks, but beat predicting no change between like cases. Against 24 measured levels of transition metals placed likewise, HSE06 was 0.18 eV off on average (13% of the gap). That passed our check. Against 9 measured levels in insulators, which are less surely assigned, HSE06 gave a value for 7, and was 0.54 eV off on average (8% of the insulator's calculated gap), mostly too low. That missed our marks, but beat predicting no change between like cases. Against 36 measured valence offsets at insulators, HSE06 was 0.73 eV off on average (36% of their size), mostly too low. That missed our marks, but beat predicting no change between like cases. HSE06's isotropic hyperfine couplings were a median of 22% from 9 measured ones. That missed our marks, but beat predicting no change between like cases. A 4×4 k-mesh moved r²SCAN's formation energies of seven defects by up to 0.03 eV (about 1%) in a stack on Si that is 12 Å wide, and a Si vacancy's by 0.18 eV (about 5%) in one of 11 Å. The search for forms had one round unless the method says two, and it can miss a lower one, above all in a glass. After one round, a harder search put some charge over 0.1 eV lower in r²SCAN in 18 of 70 random defects, by 0.55 eV on average (19% of those formation energies) and up to 1.3. After two, a third round did so in 8 of 50 others, by 0.47 eV on average (23% of those formation energies) and up to 1.0. A state with fewer than two unpaired electrons had our DFT code's light search for lower electronic states, and its standard one lowered none of 180 such states. In 139 defects, VASP's r²SCAN levels on the same structures differed by 0.02 eV on average (0.8% of the first layer's HSE06 gap).", "notes": ["It was made by taking an H atom off, so its formation energy counts from the passivated site."], "conventions": "Edges, levels and orbitals count from each functional's own valence edge of Ge, where that layer comes nearest to the defect. A formation energy has the Fermi level there, and exchanges atoms with H₂ molecules. Atoms keep their numbers in the clean stack. The near atoms' places count from the defect's centre, with z across the layers. Each is at its periodic image nearest that, so a bond may cross the cell's edge. An IAO charge is an atom's charge in our DFT code's intrinsic atomic orbitals. A distortion includes any shift of whole layers against each other, which so small a cell can exaggerate.", "the_site_in_the_clean_stack_in_HSE06": {"atoms": [{"atom": "H98", "bonds_angstrom": ["Ge 1.530"], "iao_charge": -0.07}, {"atom": "Ge94", "bonds_angstrom": ["H 1.530", "O 1.776", "Ge 2.435", "Ge 2.446"], "bond_angles_degrees": [102.3, 104.9, 105.4, 107.8, 117.0, 117.9], "iao_charge": 0.61}]}, "band_edges_eV": {"HSE06": {"Ge": {"valence": 0.0, "conduction": 0.67}, "amorphous SiO₂": {"valence": -3.39, "conduction": 4.09}}, "HISS": {"Ge": {"valence": 0.0, "conduction": 0.93}, "amorphous SiO₂": {"valence": -3.91, "conduction": 4.63}}, "TASK": {"Ge": {"valence": 0.0, "conduction": 0.73}, "amorphous SiO₂": {"valence": -3.02, "conduction": 5.48}}, "r²SCAN": {"Ge": {"valence": 0.0, "conduction": 0.26}, "amorphous SiO₂": {"valence": -2.72, "conduction": 3.65}}, "G₀W₀ from HSE06, in the bulk crystal, on HSE06's scale, with no like correction to the defect's levels": {"known_error": "G₀W₀'s edges aren't shown to be better than the hybrids'.", "Ge": {"valence": -0.51, "conduction": 0.27}}}, "lowest held charges as the Fermi level rises through the gap of Ge": {"HSE06": ["+1", "−1"], "HISS": ["+1", "0", "−1"], "TASK": ["−1"], "r²SCAN": ["−1"]}, "charge_transition_levels": [{"charges": "+1/0", "eV": {"HSE06": 0.14, "HISS": 0.27, "TASK": -0.24, "r²SCAN": -0.15}, "against Ge": {"in the gap": ["HSE06", "HISS"], "under the valence edge": ["TASK", "r²SCAN"]}, "in_HSE06": {"both_charges_can_be_the_lowest": false, "mass_weighted_distortion_angstrom_root_u": 9.0, "note": "The two charges differ in their bonds, so the distortion and any relaxation energy include that rebonding, which may have a barrier.", "from the edges of Ge, eV": {"over_valence": 0.14, "under_conduction": 0.53}, "from the edges of amorphous SiO₂, eV": {"over_valence": 3.52, "under_conduction": 3.95}, "eV in a cell of twice the area": 0.14}}, {"charges": "+1/−1", "eV": {"HSE06": 0.08, "HISS": 0.29, "TASK": -0.16, "r²SCAN": -0.17}, "against Ge": {"in the gap": ["HSE06", "HISS"], "under the valence edge": ["TASK", "r²SCAN"]}, "in_HSE06": {"both_charges_can_be_the_lowest": true, "mass_weighted_distortion_angstrom_root_u": 12.9, "note": "The two charges differ in their bonds, so the distortion and any relaxation energy include that rebonding, which may have a barrier.", "from the edges of Ge, eV": {"over_valence": 0.08, "under_conduction": 0.58}, "from the edges of amorphous SiO₂, eV": {"over_valence": 3.47, "under_conduction": 4.0}, "eV in a cell of twice the area": 0.09}}, {"charges": "0/−1", "eV": {"HSE06": 0.03, "HISS": 0.31, "TASK": -0.08, "r²SCAN": -0.19}, "against Ge": {"in the gap": ["HSE06", "HISS"], "under the valence edge": ["TASK", "r²SCAN"]}, "in_HSE06": {"both_charges_can_be_the_lowest": false, "mass_weighted_distortion_angstrom_root_u": 4.9, "from the edges of Ge, eV": {"over_valence": 0.03, "under_conduction": 0.63}, "from the edges of amorphous SiO₂, eV": {"over_valence": 3.42, "under_conduction": 4.06}, "at the fixed atoms of charge 0": {"vertical_level_eV": 0.55, "relaxation_energy_eV": 0.52}, "eV in a cell of twice the area": 0.03}}], "U = E(q+1) + E(q−1) − 2E(q), in eV, by q": {"0": {"HSE06": -0.11, "HISS": 0.04, "TASK": 0.16, "r²SCAN": -0.04}}, "charge_states": [{"charge": "+1", "formation_energy_eV": {"HSE06": 0.73, "HISS": 0.71, "r²SCAN": 0.97}, "in_HSE06": {"net_spin_moment_mu_B": 0, "atoms": [{"atom": "Ge94", "bonds_angstrom": {"O173": 1.794, "O147": 2.04, "Ge86": 2.441, "Ge85": 2.456}, "bond_angles_degrees": [77.5, 106.1, 111.7, 114.4, 118.7, 120.5], "iao_charge": 0.84, "iao_charge_in_the_clean_stack": 0.61}], "new_bonds_angstrom": {"Ge94–O147": 2.04}, "largest_move_of_a_host_atom_angstrom": {"within 5 Å": 0.83, "beyond": 0.17}, "included_correction_for_periodic_images_eV": 0.06, "near_atoms_angstrom": {"Ge94": [-0.65, -0.69, -0.1], "O173": [-0.44, -0.36, 1.65], "Ge85": [-1.87, 0.93, -1.49], "Ge86": [1.02, -1.99, -1.32], "O147": [-2.07, -1.89, 0.75], "Si115": [-1.77, -1.1, 2.24], "O172": [1.93, 2.79, 1.3], "Ge73": [2.4, -0.45, -2.72], "Ge80": [-0.4, 2.33, -2.88], "O175": [-2.5, 2.56, 1.36], "O189": [-2.95, -0.11, 2.58], "Ge95": [-3.43, 2.16, -0.1], "Ge91": [2.83, 2.98, -0.22], "Ge81": [3.81, 1.05, -1.37], "Ge89": [2.18, -3.66, 0.1], "Ge88": [1.06, 3.82, -1.64], "Ge78": [-0.46, -3.32, -2.8]}}, "change of HSE06's formation energy in a cell of twice the area, eV": 0.0}, {"charge": "0", "formation_energy_eV": {"HSE06": 0.87, "HISS": 0.98, "r²SCAN": 0.83}, "in_HSE06": {"net_spin_moment_mu_B": 1, "atoms": [{"atom": "Ge94", "bonds_angstrom": {"O173": 1.777, "Ge86": 2.467, "Ge85": 2.475}, "bond_angles_degrees": [106.0, 114.4, 116.3], "iao_charge": 0.54, "iao_charge_in_the_clean_stack": 0.61}], "largest_move_of_a_host_atom_angstrom": {"within 5 Å": 0.12, "beyond": 0.05}, "hirshfeld_spins": {"Ge94": 0.48, "Ge86": 0.09, "Ge85": 0.08}, "hyperfine_couplings_MHz": [{"atom": "Ge94", "isotope": "Ge-73", "isotropic": -234.2, "principal_values": [-280.1, -211.4, -211.0]}, {"atom": "O173", "isotope": "O-17", "isotropic": -41.5, "principal_values": [-55.1, -35.3, -34.0]}, {"atom": "Ge86", "isotope": "Ge-73", "isotropic": -24.6, "principal_values": [-33.7, -20.7, -19.4]}, {"atom": "Ge85", "isotope": "Ge-73", "isotropic": -21.7, "principal_values": [-29.1, -18.7, -17.4]}], "localised_orbitals": [{"eV": -0.68, "spin": "up", "filling": 1.0, "share_on_the_near_atoms": 0.58, "largest_shares": {"Ge94": 0.29, "Ge86": 0.08, "Ge85": 0.06, "Ge77": 0.05}}, {"eV": 0.59, "spin": "down", "filling": 0.0, "share_on_the_near_atoms": 0.64, "largest_shares": {"Ge94": 0.31, "Ge86": 0.09, "Ge85": 0.08, "Ge78": 0.05}}], "included_correction_for_periodic_images_eV": 0.0, "near_atoms_angstrom": {"Ge94": [0.0, 0.0, 0.0], "O173": [-0.47, -0.42, 1.66], "Ge86": [1.0, -1.86, -1.27], "Ge85": [-1.78, 0.94, -1.44], "Si115": [-1.8, -1.18, 2.16], "O147": [-2.23, -2.13, 0.92], "O172": [1.95, 2.81, 1.3], "Ge73": [2.43, -0.46, -2.75], "Ge80": [-0.43, 2.36, -2.9], "O175": [-2.44, 2.56, 1.34], "O189": [-2.96, -0.14, 2.55], "Ge95": [-3.39, 2.16, -0.12], "Ge91": [2.82, 2.99, -0.25], "Ge89": [2.14, -3.6, 0.06], "Ge81": [3.82, 1.06, -1.39], "Ge78": [-0.46, -3.26, -2.74], "Ge88": [1.04, 3.84, -1.65]}}, "change of HSE06's formation energy in a cell of twice the area, eV": 0.01}, {"charge": "−1", "formation_energy_eV": {"HSE06": 0.9, "HISS": 1.29, "r²SCAN": 0.64}, "in_HSE06": {"net_spin_moment_mu_B": 0, "atoms": [{"atom": "Ge94", "bonds_angstrom": {"O173": 1.813, "Ge86": 2.557, "Ge85": 2.569}, "bond_angles_degrees": [90.0, 105.0, 107.0], "iao_charge": 0.37, "iao_charge_in_the_clean_stack": 0.61}], "largest_move_of_a_host_atom_angstrom": {"within 5 Å": 0.57, "beyond": 0.05}, "localised_orbitals": [{"eV": -0.37, "spin": "both", "filling": 1.0, "share_on_the_near_atoms": 0.56, "largest_shares": {"Ge94": 0.26, "Ge86": 0.11, "Ge85": 0.08, "Ge77": 0.04}}], "included_correction_for_periodic_images_eV": 0.03, "near_atoms_angstrom": {"Ge94": [0.27, 0.27, 0.24], "O173": [-0.45, -0.4, 1.76], "Ge86": [0.86, -1.77, -1.18], "Ge85": [-1.68, 0.81, -1.34], "Si115": [-1.77, -1.19, 2.17], "O147": [-2.18, -2.15, 0.94], "Ge73": [2.37, -0.5, -2.71], "Ge80": [-0.47, 2.32, -2.87], "O172": [2.01, 2.92, 1.32], "O175": [-2.47, 2.55, 1.33], "O189": [-2.98, -0.18, 2.54], "Ge95": [-3.35, 2.11, -0.16], "Ge89": [2.08, -3.56, 0.02], "Ge91": [2.84, 3.01, -0.26], "Ge81": [3.79, 1.04, -1.4], "Ge78": [-0.44, -3.24, -2.73], "Ge88": [1.03, 3.82, -1.66]}}, "change of HSE06's formation energy in a cell of twice the area, eV": 0.01}], "agreement_of_the_functionals": {"formation_energies_of_one_sign": "3 of 3"}, "run_times": ["r²SCAN relaxation in our DFT code, 8 runs (200 to 201 atoms): 65 to 598 s each on 16 vCPUs (AMD EPYC, AMD EPYC 9755, Intel Xeon, Intel Xeon 6975P-C).", "search of the defect's forms with the learned potential PET-MAD (200 atoms): 127 s on 16 vCPUs (AMD EPYC).", "r²SCAN single point with a search for lower states in our DFT code, 4 runs (200 to 201 atoms): 143 to 401 s each on 16 vCPUs (AMD EPYC, AMD EPYC 9755, Intel Xeon).", "r²SCAN rough single points on the proposed forms in our DFT code (200 atoms): 70 s on 16 vCPUs (AMD EPYC).", "HSE06 relaxation in our DFT code, 3 runs (200 to 201 atoms): 371 to 445 s each on 16 vCPUs (AMD EPYC).", "HSE06 single point with a search for lower states in our DFT code (201 atoms): 45 s on one H200.", "HSE06 relaxation in our DFT code (200 atoms): 781 s on 32 vCPUs (Intel Xeon).", "HSE06 single point with a search for lower states in our DFT code, 3 runs (200 atoms): 40 to 48 s each on one H100.", "HISS single point with a search for lower states in our DFT code, 2 runs (200 atoms): 1,127 to 1,466 s each on 32 vCPUs (AMD EPYC, Intel Xeon).", "HISS single point with a search for lower states in our DFT code (201 atoms): 64 s on one H200.", "HISS single point with a search for lower states in our DFT code (200 atoms): 88 s on one H100.", "TASK single point with a search for lower states in our DFT code, 4 runs (200 to 201 atoms): 155 to 486 s each on 16 vCPUs (AMD EPYC, AMD EPYC 9755, Intel Xeon).", "HSE06 single point with a search for lower states in our DFT code (200 atoms): 1,267 s on 32 vCPUs (Intel Xeon).", "HSE06 relaxation in our DFT code, 4 runs (401 to 402 atoms): 942 to 1,641 s each on 60 vCPUs (AMD EPYC)."]}